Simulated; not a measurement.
{"formula": "Sc4IrAg3", "space_group": "P4/mmm", "property": "relaxed structure and formation energy", "method": {"name": "r²SCAN", "program": "dft", "known_error": "On alloys and other crystals with few anions or none in our tests, it missed measured formation enthalpies by 0.05 eV per atom and volumes by 1.5% on average. Its competing phases and elements may have used any of our builds. Put on one zero, their energies agreed within 0.13 meV per atom in nine of ten, but about one magnetic run in fifty ended in another state."}, "notes": ["A learned potential took the relaxation's first steps, and DFT finished it. No distortion of lower symmetry was looked for, except any that an order of spins or orbitals brings, so the crystal may be unstable against one.", "The values with spin–orbit coupling rest on a further run, with no atom moved. All the others leave it out.", "The hull is built from a list of measured and predicted phases of these elements, in the same method. Most of those were relaxed by a learned potential and then loosely by DFT, which in a few left the potential's cell as it was.", "In our tests the cohesive energies of 22 transition metals missed by 0.4 eV per atom on average, and a compound carries its elements' errors in proportion.", "The states at the Fermi level are averaged over about 0.1 eV.", "A label such as Sc1 counts that element's sites, in the structure's order.", "The formation energy is relative to hcp Sc (ferromagnetic in r²SCAN, unlike the real metal; the moments lower that metal by about 40 meV per Sc atom), fcc Ir and fcc Ag."], "structure": {"cell": {"a": 3.309, "c": 13.901}, "sites": [["Sc", "2g", 0, 0, 0.1118], ["Sc", "2g", 0, 0, 0.3709], ["Ir", "1c", 0.5, 0.5, 0], ["Ag", "1d", 0.5, 0.5, 0.5], ["Ag", "2h", 0.5, 0.5, 0.2435]], "relaxed_in": "r²SCAN", "before_relaxation": {"source": "a calculated one from the Alexandria database", "space_group": "P4/mmm", "cell": {"a": 3.359, "c": 13.743}, "sites": [["Sc", "2g", 0, 0, 0.111], ["Sc", "2g", 0, 0, 0.3704], ["Ir", "1c", 0.5, 0.5, 0], ["Ag", "1d", 0.5, 0.5, 0.5], ["Ag", "2h", 0.5, 0.5, 0.2439]]}}, "values": {"formation_energy_eV_per_atom": -0.478, "energy_above_hull_meV_per_atom": 27, "cohesive_energy_eV_per_atom": 4.46, "band_gap_eV": 0.0, "states_at_fermi_level_per_eV_per_atom": 0.72, "unenhanced_sommerfeld_coefficient_mJ_per_K2_per_mol_of_atoms": 1.71, "density_g_per_cm3": 7.59, "volume_Å3_per_atom": 19.02, "magnetic_order": "none", "formation_energy_with_spin_orbit_eV_per_atom": -0.475, "band_gap_with_spin_orbit_eV": 0.0, "states_at_fermi_level_with_spin_orbit_per_eV_per_atom": 0.74, "dimensions_of_bonding": 3, "is_polar": false, "nearest_neighbours_Å": {"Sc–Ir": 2.81, "Sc–Ag": 2.93}, "neighbours": {"Sc1": "4 Ir at 2.81 Å, 4 Ag at 2.97 Å and 6 Sc (1 at 3.11, 4 at 3.31 and 1 at 3.60 Å)", "Sc2": "8 Ag (4 at 2.93 and 4 at 2.95 Å) and 6 Sc (4 at 3.31, 1 at 3.59 and 1 at 3.60 Å)", "Ir": "8 Sc at 2.81 Å, 4 Ir at 3.31 Å and 2 Ag at 3.38 Å", "Ag1": "8 Sc at 2.95 Å and 4 Ag at 3.31 Å", "Ag2": "8 Sc (4 at 2.93 and 4 at 2.97 Å), 4 Ag at 3.31 Å and 1 Ir at 3.38 Å"}, "lowest_mixture_of_other_formulas": [{"formula": "ScAg2", "space_group": "I4/mmm", "share_of_atoms": 0.547, "formation_energy_eV_per_atom": -0.292, "structure_is_from": "the Materials Project"}, {"formula": "Sc11Ir4", "space_group": "Fm-3m", "share_of_atoms": 0.391, "formation_energy_eV_per_atom": -0.746, "structure_is_from": "the Materials Project"}, {"formula": "Sc3Ir2Ag", "space_group": "P4/mmm", "share_of_atoms": 0.062, "formation_energy_eV_per_atom": -0.861, "structure_is_by_analogy": true}], "energy_above_that_mixture_meV_per_atom": 27}, "notes_on_the_results": {"notes": ["Another structure of this formula, one built by analogy with a form of Sc₄Ag₃In, in space group R-3m, lies 21 meV per atom below the crystal. That structure has a formation energy of −0.498 eV per atom and 19.0 Å³ per atom, and is listed with 8 atoms in its primitive cell. On its own mesh of k-points, that structure's gap is zero in r²SCAN.", "No lower state came from starting with parallel or opposed spins. The first, coarse run had moments, which died in the relaxation."]}, "run_times": {"relaxation_and_ground_state": ["The learned potential PET-MAD, first guess at the structure, which DFT may not use (8 atoms): 9 s on 4 vCPUs (AMD EPYC).", "r²SCAN single point, 14 runs: from 9 s (8 atoms, 256 k-points, light settings) to 38 s (16 atoms, 128 k-points, spin-polarised, light settings) on 4 vCPUs, summing to 4.9 min.", "r²SCAN single point, 2 runs (16 atoms, 128 k-points, spin-polarised, light settings): 12 to 13 s each on 16 vCPUs.", "r²SCAN relaxation, 2 runs (8 atoms, 256 k-points, spin-polarised, 5 steps): 12 to 16 s each on 16 vCPUs.", "r²SCAN single point with band energies (8 atoms, 288 k-points, bands at 162 k-points): 25 s on 4 vCPUs (Intel Xeon).", "r²SCAN single point with density of states (8 atoms, 144 k-points, 1,152-point k-mesh for the density of states): 16 s on 4 vCPUs (AMD EPYC).", "r²SCAN+SOC single point with density of states (8 atoms, 144 k-points, 1,152-point k-mesh for the density of states): 21 s on 16 vCPUs (Intel Xeon).", "Together these used 43 vCPU-minutes."]}}